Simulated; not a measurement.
{"formula": "Au2InGaTe4", "space_group": "I-4", "property": "band gap", "method": {"name": "HSE06, without phonons or spin–orbit coupling, but for the values that name the coupling", "program": "dft"}, "notes": ["The change that spin–orbit coupling makes to the gap is from HSE06 made self-consistent with it.", "In our tests on 16 gaps under 4 eV, HSE06 with the coupling was 0.2 eV narrower than measured on average, and it can be 1 eV narrower in an ionic crystal."], "caution": "Some of these results are doubtful; see the notes after them.", "values": {"band_gap_eV": 0.19, "gap_type": "direct", "valence_top_at": "Γ", "conduction_bottom_at": "Γ", "least_direct_gap_eV": 0.19, "band_gap_with_spin_orbit_eV": 0.0}, "structure": {"cell": {"a": 6.31, "c": 12.518}, "sites": [["Au", "2a", 0, 0, 0], ["Au", "2c", 0, 0.5, 0.25], ["In", "2b", 0, 0, 0.5], ["Ga", "2d", 0, 0.5, 0.75], ["Te", "8g", 0.2377, 0.2486, 0.8697]], "relaxed_in": "r²SCAN+rVV10", "starting_structure": "a calculated one from the Open Quantum Materials Database"}, "ground_state": {"method": "r²SCAN+rVV10", "program": "dft", "energy_above_hull_meV_per_atom": 41, "band_gap_eV": 0.0, "band_gap_with_spin_orbit_eV": 0.0, "magnetic_order": "none"}, "notes_on_the_results": {"notes": ["With the coupling, any gap is under 0.05 eV.", "The remaining notes are on the crystal's structure and ground state.", "The ground state's bands, in r²SCAN+rVV10, touch or overlap only slightly, and that functional can close a real gap."], "on_the_method": {"known_error": "In our tests on 27 semiconductors to which it gave under 1 eV, HSE06 missed the measured gap by 0.2 eV on average."}}, "run_times": {"this_property": ["HSE06 single point with band energies, 11 runs (8 atoms): from 34 s (32 k-points, bands at 3 k-points) to 56 s (75 k-points, bands at 2 k-points) on 16 vCPUs (AMD EPYC), summing to 8.6 min.", "HSE06+SOC single point with band energies (8 atoms, 4×4×4 k-mesh, bands at 1 k-point): 3.5 min on 32 vCPUs (AMD EPYC).", "Together these used 4.2 vCPU-hours."]}}